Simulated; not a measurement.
{"formula": "CdPtGeO5", "space_group": "C2/c", "property": "self-trapping of a carrier as a small polaron", "of": {"carrier": "hole"}, "method": {"name": "r²SCAN supercell at one k-point, searched from several distortions in PBEsol, with the carrier's self-interaction avoided by taking its energy from an orbital of the distorted, neutral cell and its forces from a run with a twentieth of it", "program": "VASP 6.6.1, with our DFT code for the permittivities", "known_error": "In 34 cases in oxides and halides, of which only three were free holes, it agreed with measurement on whether a carrier traps itself."}, "notes": ["A starting distortion around a single atom was calculated for O and Pt, and for no other element. Much of the valence-band top lies on Pt.", "Only a few of the crystal's bonds and sites were distorted, so a trap elsewhere isn't ruled out.", "The values leave out spin–orbit coupling.", "The remaining notes are on the crystal's structure and ground state.", "The gap of an oxide of Zn, Cd, In or tetravalent Sn in r²SCAN is often half the real one."], "values": {"trapping_energy_eV": 0.0}, "structure": {"cell": {"a": 6.69, "b": 8.858, "c": 7.206, "beta": 114.86}, "sites": [["Cd", "4e", 0, 0.3355, 0.25], ["Pt", "4a", 0, 0, 0], ["Ge", "4e", 0, 0.6848, 0.25], ["O", "4e", 0, 0.0933, 0.25], ["O", "8f", 0.1149, 0.2054, 0.6159], ["O", "8f", 0.1835, 0.4458, 0.9252]], "relaxed_in": "r²SCAN", "starting_structure": "a calculated one from the Alexandria database"}, "ground_state": {"method": "r²SCAN", "program": "our DFT code", "energy_above_hull_meV_per_atom": 38, "magnetic_order": "none"}, "notes_on_the_results": {"notes": ["The supercell has 80 atoms, and its images lie 10.1 Å apart. In that cell, at one mean-value k-point, away from Γ, VASP relaxed seven starting distortions with PBEsol, in which none bound the hole, and then the likeliest of them with r²SCAN. In r²SCAN, at that k-point, the undistorted cell's highest filled orbital is 54% on O and 45% on Pt, counting only what lies within spheres about the atoms.", "No self-trapped hole was found. From the likeliest starting structure it spread too far to count as localised in both functionals, even when the forces that it exerts on the atoms were artificially increased. So the trapping energy is given as 0. A large polaron, wider than the cell, isn't ruled out."]}, "run_times": {"this_property": ["Our DFT code, r²SCAN single point (16 atoms, 48 k-points): 11 s on 4 vCPUs (Intel Xeon).", "Our DFT code, r²SCAN DFPT Γ-point phonons, permittivity and Born charges with their ground state (16 atoms, 144 k-points, further k-points of its own for the field's response): 2.0 min on 16 vCPUs (AMD EPYC).", "pydefect, finite-size charge corrections: 2 s on 4 vCPUs (Intel Xeon)."]}}